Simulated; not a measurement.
{"formula": "Pt3In2As", "space_group": "Cmcm", "property": "relaxed structure and formation energy", "method": {"name": "r²SCAN", "program": "our DFT code", "known_error": "On alloys and other crystals with few anions or none in our tests, it missed measured formation enthalpies by 0.05 eV per atom and volumes by 1.5% on average. Its competing phases and elements may have used any of our builds. Put on one zero, their energies agreed within 0.13 meV per atom in nine of ten, but about one magnetic run in fifty ended in another state."}, "notes": ["A learned potential took the relaxation's first steps, and DFT finished it. No distortion of lower symmetry was looked for, except any that an order of spins or orbitals brings, so the crystal may be unstable against one.", "The values with spin–orbit coupling rest on a further run, with no atom moved. All the others leave it out. In our tests on six compounds, our DFT code and VASP differed by 0.01 eV per atom on average in the coupling's effect on the formation energy.", "The hull is built from a list of measured and predicted phases of these elements, in the same method. Most of those were relaxed by a learned potential and then loosely by DFT, which in a few left the potential's cell as it was.", "In our tests the cohesive energies of 22 transition metals missed by 0.4 eV per atom on average, and a compound carries its elements' errors in proportion.", "The states at the Fermi level are averaged over about 0.1 eV.", "A label such as Pt1 counts that element's sites, in the structure's order.", "Our list of phases has no other structure of this formula, so none was compared."], "values": {"formation_energy_eV_per_atom": -0.555, "energy_above_hull_meV_per_atom": 44, "cohesive_energy_eV_per_atom": 4.67, "band_gap_eV": 0.0, "states_at_fermi_level_per_eV_per_atom": 0.34, "unenhanced_sommerfeld_coefficient_mJ_per_K2_per_mol_of_atoms": 0.81, "density_g_per_cm3": 12.87, "volume_Å3_per_atom": 19.13, "magnetic_order": "none", "formation_energy_with_spin_orbit_eV_per_atom": -0.522, "band_gap_with_spin_orbit_eV": 0.0, "states_at_fermi_level_with_spin_orbit_per_eV_per_atom": 0.35, "dimensions_of_bonding": 3, "is_polar": false, "nearest_neighbours_Å": {"Pt–As": 2.54, "Pt–In": 2.76}, "neighbours": {"Pt1": "2 As at 2.54 Å, 2 Pt at 2.75 Å and 4 In at 2.79 Å", "Pt2": "2 As at 2.58 Å, 2 Pt at 2.75 Å and 4 In (2 at 2.76 and 2 at 2.77 Å)", "In": "6 Pt (2 at 2.76, 2 at 2.77 and 2 at 2.79 Å) and 4 In (2 at 3.48 and 2 at 3.49 Å)", "As": "6 Pt (2 at 2.54 and 4 at 2.58 Å) [distorted AsPt₆ trigonal prism]"}, "lowest_mixture_of_other_formulas": [{"formula": "Pt3In2", "space_group": "P6_3/mmc", "share_of_atoms": 0.417, "formation_energy_eV_per_atom": -0.583, "structure_is_from": "the Materials Project"}, {"formula": "PtIn", "space_group": "P6_3/mmc", "share_of_atoms": 0.333, "formation_energy_eV_per_atom": -0.626, "structure_is_from": "OQMD"}, {"formula": "PtAs2", "space_group": "Pa-3", "share_of_atoms": 0.25, "formation_energy_eV_per_atom": -0.592, "structure_is_from": "the Materials Project"}], "energy_above_that_mixture_meV_per_atom": 44}, "structure": {"cell": {"a": 12.185, "b": 6.863, "c": 5.491}, "sites": [["Pt", "4a", 0, 0, 0], ["Pt", "8e", 0.3555, 0, 0], ["In", "8g", 0.1792, 0.1555, 0.25], ["As", "4c", 0, 0.6885, 0.25]], "relaxed_in": "r²SCAN", "before_relaxation": {"source": "a calculated one from the Alexandria database", "space_group": "Cmcm", "cell": {"a": 12.204, "b": 6.987, "c": 5.534}, "sites": [["Pt", "4a", 0, 0, 0], ["Pt", "8e", 0.356, 0, 0], ["In", "8g", 0.1792, 0.1588, 0.25], ["As", "4c", 0, 0.6895, 0.25]]}}, "notes_on_the_results": {"notes": ["The formation energy is relative to fcc Pt, tetragonal In and black As (not its usual form).", "No lower state came from starting with parallel spins."]}, "run_times": {"relaxation_and_ground_state": ["The learned potential PET-MAD, first guess at the structure, which DFT may not use (12 atoms): 15 s on 4 vCPUs (Intel Xeon).", "Our DFT code, r²SCAN single point, 4 runs (12 atoms): from 26 s (175 k-points, light settings) to 41 s (175 k-points, spin-polarised, light settings) on 4 vCPUs (Intel Xeon), summing to 2.2 min.", "Our DFT code, r²SCAN single point (12 atoms, 441 k-points): 8 s on 16 vCPUs (AMD EPYC).", "Our DFT code, r²SCAN relaxation, 2 runs (12 atoms): 20 s (441 k-points, 5 steps) and 40 s (160 k-points, 6 steps) on 16 vCPUs (Intel Xeon).", "Our DFT code, r²SCAN single point with band energies (12 atoms, 192 k-points, bands at 173 k-points): 9 s on 16 vCPUs (AMD EPYC).", "Our DFT code, r²SCAN single point with density of states (12 atoms, 90 k-points, 720-point k-mesh for the density of states): 8 s on 16 vCPUs (AMD EPYC).", "Our DFT code, r²SCAN+SOC single point with density of states (12 atoms, 90 k-points, 720-point k-mesh for the density of states): 37 s on 16 vCPUs (AMD EPYC).", "Together these used 43 vCPU-minutes."]}}